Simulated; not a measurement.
{"formula": "VSbO4", "space_group": "I4_1md", "property": "relaxed structure and formation energy", "method": {"name": "r²SCAN", "program": "dft", "known_error": "On oxides and halides in our tests, it missed measured formation enthalpies by 0.07 eV per atom and volumes by 1% on average. Its competing phases and elements may have used any of our builds. Put on one zero, their energies agreed within 0.13 meV per atom in nine of ten, but about one magnetic run in fifty ended in another state."}, "notes": ["A learned potential took the relaxation's first steps, and DFT finished it. No distortion of lower symmetry was looked for, except any that an order of spins or orbitals brings, so the crystal may be unstable against one.", "The values with spin–orbit coupling rest on a further run, with no atom moved and the spins started along c. All the others leave it out.", "The hull is built from a list of measured and predicted phases of these elements, in the same method. Most of those were relaxed by a learned potential and then loosely by DFT, which in a few left the potential's cell as it was.", "In our tests the cohesive energies of 22 transition metals missed by 0.4 eV per atom on average, and a compound carries its elements' errors in proportion.", "A label such as O1 counts that element's sites, in the structure's order.", "The formation energy is relative to bcc V, rhombohedral Sb and O₂ molecules.", "r²SCAN can choose the wrong magnetic order, or give one to a crystal that really has none."], "caution": "Some of these results are doubtful; see the notes after them.", "structure": {"cell": {"a": 6.517, "c": 6.215}, "sites": [["V", "4a", 0, 0, 0], ["Sb", "4a", 0, 0, 0.4862], ["O", "8b", 0, 0.1923, 0.7371], ["O", "8b", 0, 0.1983, 0.2463]], "relaxed_in": "r²SCAN", "before_relaxation": {"source": "a calculated one from the Materials Project", "space_group": "I4_1md", "cell": {"a": 6.522, "c": 6.22}, "sites": [["V", "4a", 0, 0, 0], ["Sb", "4a", 0, 0, 0.4868], ["O", "8b", 0, 0.1923, 0.7377], ["O", "8b", 0, 0.1982, 0.2467]]}}, "values": {"formation_energy_eV_per_atom": -2.078, "energy_above_hull_meV_per_atom": 0, "cohesive_energy_eV_per_atom": 5.17, "band_gap_eV": 0.12, "gap_is_direct": false, "least_direct_gap_eV": 0.69, "density_g_per_cm3": 5.96, "volume_Å3_per_atom": 11.0, "magnetic_order": "ferromagnetic", "kind_of_order_is_decided_in_this_method": true, "net_moment_μB_per_formula_unit": 2.0, "formation_energy_with_spin_orbit_eV_per_atom": -2.071, "band_gap_with_spin_orbit_eV": 0.13, "dimensions_of_bonding": 3, "is_polar": true, "nearest_neighbours_Å": {"Sb–O": 1.97, "V–O": 1.97}, "neighbours": {"V": "6 O (2 at 1.97, 2 at 2.00 and 2 at 2.06 Å) [VO₆ octahedron, angles 75 to 102°]", "Sb": "6 O (2 at 1.97, 2 at 2.00 and 2 at 2.01 Å) [SbO₆ octahedron, angles 78 to 100°]", "O1": "2 Sb at 2.00 and 2.01 Å and 1 V at 2.06 Å", "O2": "2 V at 1.97 and 2.00 Å and 1 Sb at 1.97 Å"}, "shortest_distances_of_other_pairs_Å": {"V–Sb": 3.02, "V–V": 3.61, "Sb–Sb": 3.61}, "lowest_mixture_of_other_formulas": [{"formula": "V9Sb7O32", "space_group": "P-1", "share_of_atoms": 0.889, "formation_energy_eV_per_atom": -2.145, "structure_is_from": "the Materials Project"}, {"formula": "SbO2", "space_group": "C2/c", "share_of_atoms": 0.111, "formation_energy_eV_per_atom": -1.499, "structure_is_from": "the Materials Project"}], "energy_above_that_mixture_meV_per_atom": -5}, "measured": ["Measured on SbVO4 (P42/mnm): density 5980 kg/m³."], "notes_on_the_results": {"notes": ["Through its 6 O, V shares edges with 2 Sb, and corners with 4 V (V–O–V 131°) and 4 Sb. Through its 6 O, Sb shares edges with 2 V, and corners with 4 V and 4 Sb (Sb–O–Sb 129°).", "Another structure of this formula, one from the Materials Project in space group Cmmm, lies 29 meV per atom above the crystal.", "Not all of this formula's structures in our list were calculated, and another may lie nearer to the crystal in energy than the one that is 29 meV per atom higher.", "The relaxed crystal is itself among the listed phases, one from the Materials Project, and the Materials Project or the COD lists a sample in its space group.", "The gap depends on the magnetic order: on the k-points of the final runs in r²SCAN, an order with opposed spins at +2.3 meV per V has a gap about 0.3 eV wider than the given order's.", "The band gap runs from the top of the valence bands at the zone-boundary point k = (1, 0, 0) in the majority spin to the bottom of the conduction bands at Γ in the other. The least direct gap within one spin lies at Γ. Here k is in the reciprocal axes of the conventional cell.", "Without a U, the gap in r²SCAN of a compound with moments on an open d shell can be several times too narrow."]}, "run_times": {"relaxation_and_ground_state": ["r²SCAN single point, 7 runs (12 atoms): from 8 s (192 k-points, light settings) to 34 s (256 k-points, spin-polarised) on 4 vCPUs, summing to 1.9 min.", "r²SCAN single point, 7 runs (spin-polarised): from 7 s (24 atoms, 96 k-points, light settings) to 48 s (48 atoms, 64 k-points) on 16 vCPUs (AMD EPYC), summing to 2.5 min.", "r²SCAN relaxation (12 atoms, 192 k-points, spin-polarised, 6 steps): 15 s on 4 vCPUs (AMD EPYC 9R05).", "r²SCAN relaxation, 2 runs (spin-polarised, 5 steps): 22 s (24 atoms, 96 k-points) and 71 s (48 atoms, 40 k-points) on 16 vCPUs (AMD EPYC).", "r²SCAN single point with band energies (12 atoms, 256 k-points, bands at 84 k-points, spin-polarised): 12 s on 16 vCPUs (AMD EPYC).", "r²SCAN single point with band energies, 2 runs (12 atoms, spin-polarised): 12 s (5×5×5 k-mesh, bands at 11 k-points) and 20 s (256 k-points, bands at 6 k-points) on 4 vCPUs (AMD EPYC).", "r²SCAN+SOC single point with band energies (12 atoms, 5×5×5 k-mesh, bands at 11 k-points): 25 s on 16 vCPUs (AMD EPYC).", "Together these used 86 vCPU-minutes."]}}